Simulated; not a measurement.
{"formula": "BeTe", "space_group": "F-43m", "property": "a first look at the mean thermal expansion and, from orthorhombic up, each axis's", "method": {"name": "quasi-harmonic phonons in a learned potential, starting from the crystal as relaxed in r²SCAN", "program": "the learned potential PET-MAD", "settings": {"potential": "PET-MAD"}, "run_in": "PET-MAD", "by_quantity": ["bulk modulus: PET-MAD, Reuss's bound at 300 K, on a structure that the potential relaxed and DFT didn't", "Grüneisen parameter, linear thermal expansion: PET-MAD, quasi-harmonic to first order, on a structure that the potential relaxed and DFT didn't, at 300 K", "heat capacity: PET-MAD, quasi-harmonic to first order, at constant pressure, on a structure that the potential relaxed and DFT didn't, at 300 K", "mean linear thermal expansion: PET-MAD, quasi-harmonic to first order, on a structure that the potential relaxed and DFT didn't"], "in_general": "The potential, not DFT, relaxes the crystal, whose phonons are calculated with it pulled and pushed. Grüneisen's relation gives the expansion, at the volume of 0 K. A potential's phonons can change erratically with strain. Which axis expands most is often wrong. The potential gives the forces and stresses. Our own scripts relax the crystal and take its compliance and force constants by finite differences, phonopy interpolates those, and the scripts sum over the modes.", "caveats": ["This first-order formula was chosen here over the full quasi-harmonic one because it matched measured expansions better, and this crystal may have been among those compared."]}, "values": {"mean_linear_thermal_expansion_at_300_K_by_a_learned_potential_in_10⁻⁶/K": 9.0, "mean_linear_thermal_expansion_from_300_to_1000_K_by_a_learned_potential_in_10⁻⁶/K": 10.8, "mean_Grüneisen_parameter_at_300_K_by_a_learned_potential": 0.96, "thermal_pressure_coefficient_at_300_K_by_a_learned_potential_in_MPa/K": 1.47, "Reuss_bulk_modulus_at_300_K_by_a_learned_potential_in_GPa": "53.3 (and 56.0 at 0 K without vibrations)", "heat_capacity_at_constant_pressure_at_300_K_by_a_learned_potential_in_J/(K·mol_of_atoms)": 21.2, "thermal_expansion_along_a_at_300_K_by_a_learned_potential_in_10⁻⁶/K": 9.0, "thermal_expansion_along_b_at_300_K_by_a_learned_potential_in_10⁻⁶/K": 9.0, "thermal_expansion_along_c_at_300_K_by_a_learned_potential_in_10⁻⁶/K": 9.0}, "structure": {"cell": {"a": 5.658}, "sites": [["Be", "4a", 0, 0, 0], ["Te", "4c", 0.25, 0.25, 0.25]], "relaxed_in": "r²SCAN", "starting_structure": "a calculated one from the Materials Project"}, "notes_on_the_results": {"notes": ["Thermal expansion, quasi-harmonic to first order, in the learned potential PET-MAD, which learned r²SCAN. The potential itself relaxed the crystal, to 22.64 Å³ per atom, and every value here is for that structure, which DFT didn't relax. The phonons are on a dense mesh, with the crystal pulled and pushed a little. It leaves out electrons, spins, defects, melting and other changes of phase, and any anharmonicity beyond the modes' shift with strain.", "At 300 K the mean linear coefficient is 9.0 × 10⁻⁶/K. The mean coefficient is 2.8 at 100 K, 6.8 at 200 K, 10.1 at 400 K, 10.6 at 500 K, 11.2 at 700 K, 11.4 at 1000 K and 11.6 at 1300 K, and averages 10.8 from 300 to 1000 K. The modes and the stiffness are kept as at 0 K, so a real crystal's coefficient usually rises further when hot.", "At 300 K the coefficient is the mean Grüneisen parameter, 0.96, times the heat capacity, 1.53 J/(K cm³), over three times the bulk modulus, 54.2 GPa by Reuss's bound, all at the volume that zero-point motion gives at 0 K. The first two multiply to the thermal pressure coefficient, by which the pressure rises at fixed volume: 1.47 MPa/K.", "The lower half of the modes, at 103 cm⁻¹ on average and with 96% of their kinetic energy on Te, have a Grüneisen parameter of 0.48, and add 2.6 × 10⁻⁶/K to the mean coefficient. For the upper half (434 cm⁻¹, 96% on Be) those are 1.63 and 6.4.", "Zero-point motion changes the static crystal's volume by +0.90%, and warming to 300 K by a further +0.42%. That takes the bulk modulus from the static crystal's 56.0 GPa to 53.3. The heat capacity at 300 K is 21.0 J/(K·mol of atoms) at constant volume, and 21.2 at constant pressure."]}, "run_times": {"this_calculation": ["The learned potential PET-MAD, relaxation (2 atoms): 9 s on 4 vCPUs (AMD EPYC).", "The learned potential PET-MAD, relaxation, and quasi-harmonic phonons in supercells (2-atom unit cell): 37 s on 4 vCPUs (AMD EPYC).", "Together these used 3.1 vCPU-minutes."]}}